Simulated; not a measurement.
{"series": "A molecule breaks one of a surface atom's bonds (the etchant: HF; the proton's relay: NH₃; the surface: α-quartz SiO₂(0001) with 9.7 geminal silanols per nm²; the site: 1; the atom's end groups at first: F₂; the kind of bond: one to the solid; the earlier steps' gas: HF)", "what_changes": "the number of earlier steps on that atom", "about": "These values are gathered from the members' own records, and the series may have further members that aren't given here. A pair of members is compared in the methods that have both. The methods disagree on it if two put it in opposite orders, each by more than any stated margin, and it's otherwise too close to tell if one is within that margin. Signs are counted likewise. A percentage is null where the mean size is within the margin. Agreement between methods doesn't show that they're right.", "quantities": [{"quantity": "the adsorption energy, in eV", "methods_and_checks": ["Plane-wave PAW DFT on slabs in the DFT code, with no zero-point terms. A learned potential proposed the structures, r²SCAN+rVV10 converged them, and any other method is a single point on those. Where 17 saddles from the same search were set against experiments, mostly for small molecules on silicon and metals, r²SCAN+rVV10's energy from the gas was off by 0.38 eV on average (70% of their mean size), and too low in 16. Against seven measured activation energies of eliminations from silanes, halodisilanes and germanes in the gas, r²SCAN+rVV10 with zero-point terms was off by 0.18 eV on average (8%), and missed our mark on the changes between like reactions (0.28 eV off, or about 100% of their mean size). On those molecules ωB97M-V (7%) and CCSD(T) (5%) met our marks. The highest step of one atom's removal didn't predict the measured activation energies of eight whole etches of Si and SiO₂, and missed our mark. Three of those, all by halogens or their atoms, had a stage for which no path to a stable product was found, and the other five were off by 0.8 eV on average (about 80%). RPBE has no dispersion term, so can put a state that dispersion binds, as it does a large adsorbed molecule, far too high. The methods' agreement is therefore also counted without it. A value “on a cluster” is a hybrid's on the slab, corrected to the named method on a cluster that is cut from it, and so isn't independent of that hybrid's."], "members": [{"member": "0, (*O)₂SiF₂, bond to *O (a back bond)", "note": "Its own record lists a doubt. Its path starts with one bond already parted, for which no saddle was located.", "r²SCAN+rVV10": -1.56, "CCSD(T) on a cluster": -1.28, "HSE06-D3(BJ)": -1.49, "rev-vdW-DF2": -1.53, "RPBE": -1.03, "ωB97M-V": -1.34}, {"member": "1, (*O)SiF₃, bond to *O (a back bond)", "note": "Its own record lists a doubt. In its adsorbed complex a proton is shared or has passed to a base.", "r²SCAN+rVV10": -1.46, "CCSD(T) on a cluster": -1.06, "HSE06-D3(BJ)": -1.35, "rev-vdW-DF2": -1.39, "RPBE": -0.67, "ωB97M-V": -1.18}], "agreement": {"margin": 0.03, "all methods but CCSD(T) on a cluster and RPBE": {"on_each_member's_sign": {"agree": 2, "disagree": 0}, "on_each_pair's_order": {"agree": 1, "disagree": 0}}, "all methods": {"on_each_member's_sign": {"agree": 2, "disagree": 0}, "on_each_pair's_order": {"agree": 1, "disagree": 0}}, "HSE06-D3(BJ) against r²SCAN+rVV10": {"on_each_member's_sign": {"agree": 2, "disagree": 0}, "on_each_pair's_order": {"agree": 1, "disagree": 0}, "mean_difference": 0.09, "mean_absolute_difference_as_percent_of_the_mean_size": 6.0, "mean_absolute_difference_in_changes_between_members_as_percent_of_their_mean_size": 40.0}, "rev-vdW-DF2 against r²SCAN+rVV10": {"on_each_member's_sign": {"agree": 2, "disagree": 0}, "on_each_pair's_order": {"agree": 1, "disagree": 0}, "mean_difference": 0.05, "mean_absolute_difference_as_percent_of_the_mean_size": 3.3, "mean_absolute_difference_in_changes_between_members_as_percent_of_their_mean_size": 40.0}, "ωB97M-V against r²SCAN+rVV10": {"on_each_member's_sign": {"agree": 2, "disagree": 0}, "on_each_pair's_order": {"agree": 1, "disagree": 0}, "mean_difference": 0.25, "mean_absolute_difference_as_percent_of_the_mean_size": 16.6, "mean_absolute_difference_in_changes_between_members_as_percent_of_their_mean_size": 60.0}, "CCSD(T) on a cluster against r²SCAN+rVV10": {"on_each_member's_sign": {"agree": 2, "disagree": 0}, "on_each_pair's_order": {"agree": 1, "disagree": 0}, "mean_difference": 0.34, "mean_absolute_difference_as_percent_of_the_mean_size": 22.5, "mean_absolute_difference_in_changes_between_members_as_percent_of_their_mean_size": 120.0}, "RPBE against r²SCAN+rVV10": {"on_each_member's_sign": {"agree": 2, "disagree": 0}, "on_each_pair's_order": {"agree": 1, "disagree": 0}, "mean_difference": 0.66, "mean_absolute_difference_as_percent_of_the_mean_size": 43.7, "mean_absolute_difference_in_changes_between_members_as_percent_of_their_mean_size": 260.0}}}, {"quantity": "the reaction energy, in eV", "methods_and_checks": ["Plane-wave PAW DFT on slabs in the DFT code, with no zero-point terms. A learned potential proposed the structures, r²SCAN+rVV10 converged them, and any other method is a single point on those. Where 17 saddles from the same search were set against experiments, mostly for small molecules on silicon and metals, r²SCAN+rVV10's energy from the gas was off by 0.38 eV on average (70% of their mean size), and too low in 16. Against seven measured activation energies of eliminations from silanes, halodisilanes and germanes in the gas, r²SCAN+rVV10 with zero-point terms was off by 0.18 eV on average (8%), and missed our mark on the changes between like reactions (0.28 eV off, or about 100% of their mean size). On those molecules ωB97M-V (7%) and CCSD(T) (5%) met our marks. The highest step of one atom's removal didn't predict the measured activation energies of eight whole etches of Si and SiO₂, and missed our mark. Three of those, all by halogens or their atoms, had a stage for which no path to a stable product was found, and the other five were off by 0.8 eV on average (about 80%). RPBE has no dispersion term, so can put a state that dispersion binds, as it does a large adsorbed molecule, far too high. The methods' agreement is therefore also counted without it. A value “on a cluster” is a hybrid's on the slab, corrected to the named method on a cluster that is cut from it, and so isn't independent of that hybrid's."], "members": [{"member": "0, (*O)₂SiF₂, bond to *O (a back bond)", "note": "Its own record lists a doubt. It's to the lowest product found, which is at another bond or site than the path. The path's own is -0.09 eV in r²SCAN+rVV10.", "r²SCAN+rVV10": -0.45, "CCSD(T) on a cluster": -0.3, "HSE06-D3(BJ)": -0.27, "rev-vdW-DF2": -0.29, "RPBE": 0.11, "ωB97M-V": -0.37}, {"member": "1, (*O)SiF₃, bond to *O (a back bond)", "note": "Its own record lists a doubt. In its adsorbed complex a proton is shared or has passed to a base.", "r²SCAN+rVV10": -0.22, "CCSD(T) on a cluster": -0.23, "HSE06-D3(BJ)": -0.24, "rev-vdW-DF2": -0.38, "RPBE": -1.08, "ωB97M-V": -0.17}], "agreement": {"margin": 0.03, "all methods but CCSD(T) on a cluster and RPBE": {"on_each_member's_sign": {"agree": 2, "disagree": 0}, "on_each_pair's_order": {"agree": 0, "disagree": 1}}, "all methods": {"on_each_member's_sign": {"agree": 1, "disagree": 1}, "on_each_pair's_order": {"agree": 0, "disagree": 1}}, "HSE06-D3(BJ) against r²SCAN+rVV10": {"on_each_member's_sign": {"agree": 2, "disagree": 0}, "on_each_pair's_order": {"agree": 0, "disagree": 0, "too_close_to_tell": 1}, "mean_difference": 0.08, "mean_absolute_difference_as_percent_of_the_mean_size": 29.9, "mean_absolute_difference_in_changes_between_members_as_percent_of_their_mean_size": 87.0}, "rev-vdW-DF2 against r²SCAN+rVV10": {"on_each_member's_sign": {"agree": 2, "disagree": 0}, "on_each_pair's_order": {"agree": 0, "disagree": 1}, "mean_difference": 0.0, "mean_absolute_difference_as_percent_of_the_mean_size": 47.8, "mean_absolute_difference_in_changes_between_members_as_percent_of_their_mean_size": 139.1}, "ωB97M-V against r²SCAN+rVV10": {"on_each_member's_sign": {"agree": 2, "disagree": 0}, "on_each_pair's_order": {"agree": 1, "disagree": 0}, "mean_difference": 0.065, "mean_absolute_difference_as_percent_of_the_mean_size": 19.4, "mean_absolute_difference_in_changes_between_members_as_percent_of_their_mean_size": 13.0}, "CCSD(T) on a cluster against r²SCAN+rVV10": {"on_each_member's_sign": {"agree": 2, "disagree": 0}, "on_each_pair's_order": {"agree": 1, "disagree": 0}, "mean_difference": 0.07, "mean_absolute_difference_as_percent_of_the_mean_size": 23.9, "mean_absolute_difference_in_changes_between_members_as_percent_of_their_mean_size": 69.6}, "RPBE against r²SCAN+rVV10": {"on_each_member's_sign": {"agree": 1, "disagree": 1}, "on_each_pair's_order": {"agree": 0, "disagree": 1}, "mean_difference": -0.15, "mean_absolute_difference_as_percent_of_the_mean_size": 211.9, "mean_absolute_difference_in_changes_between_members_as_percent_of_their_mean_size": 617.4}}}]}